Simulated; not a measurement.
{"formula": "Zr2Ta3Ge4", "space_group": "P2_1/c", "property": "plasma frequency and Fermi velocity", "method": {"name": "r²SCAN", "program": "The DFT code and BoltzTraP2 26.3.1", "known_error": "In our tests on 28 metals, its plasma frequencies missed the measured ones by 13% in the median and were mostly too high, most of all in the magnets Fe and FeSn, at 1.7 and 2.6 times the measured."}, "notes": ["BoltzTraP2 interpolated the bands from 490 irreducible k-points. The sums over the Fermi surface are at 300 K, without spin–orbit coupling. The plasma frequency is Drude's, unscreened. All electrons are taken to have one mean free path λ, which isn't calculated. Correlations that make electrons heavier are left out."], "values": {"plasma_frequency_eV": 3.36, "rms_fermi_velocity_1e5_m_per_s": 4.78, "resistivity_times_mean_free_path_1e-16_ohm_m2": 22.2, "lowest_plasma_frequency_eV": 3.1, "highest_plasma_frequency_eV": 3.59, "resistivity_times_mean_free_path_along_best_axis_1e-16_ohm_m2": 19.9, "resistivity_times_mean_free_path_along_worst_axis_1e-16_ohm_m2": 25.1}, "structure": {"cell": {"a": 6.974, "b": 6.968, "c": 6.855, "beta": 109.94}, "sites": [["Zr", "4e", 0.3143, 0.17, 0.4473], ["Ta", "2a", 0, 0, 0], ["Ta", "4e", 0.249, 0.6733, 0.2557], ["Ge", "4e", 0.0111, 0.1318, 0.6345], ["Ge", "4e", 0.4206, 0.5353, 0.6525]], "relaxed_in": "r²SCAN", "starting_structure": "a calculated one from the Alexandria database"}, "ground_state": {"method": "r²SCAN", "program": "dft", "energy_above_hull_meV_per_atom": 0, "magnetic_order": "none"}, "notes_on_the_results": {"notes": ["The plasma frequency is 3.59 eV along b, 3.36 at 6° from [10−1] and 3.10 at 7° from [101], with a root mean square of 3.36. On their own k-mesh, these sums have 0.33 states per eV and atom at the Fermi level.", "The resistivity times λ is 19.9 × 10⁻¹⁶ Ω m² along b, 22.2 at 12° from [10−1] and 25.1 at 13° from [101], with a harmonic mean of 22.2."]}, "run_times": {"this_property": ["r²SCAN single point with band energies, 5 runs (18 atoms, 144 k-points): from 29 s (bands at 75 k-points) to 75 s (bands at 320 k-points) on 16 vCPUs, summing to 4.1 min.", "BoltzTraP2, band interpolation and Boltzmann transport, 3 runs (18 atoms): from 3 s (6 bands, 75 irreducible k-points) to 3 s (7 bands, 490 irreducible k-points) on 4 vCPUs, summing to 9 s.", "Together these used 66 vCPU-minutes."]}}